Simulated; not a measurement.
{"formula": "La3Rh2Ag2Si4", "space_group": "Immm", "property": "Bader charges", "method": {"name": "r²SCAN, with Bader's analysis of the density", "program": "our DFT code", "known_error": "In our tests on over 100 crystals, our DFT code's and VASP's mean charges of an element differed by 0.01 e in the median, and by about 0.3 e at most, in perchlorates, where our DFT code's match a calculation with all the electrons."}, "notes": ["Sites are numbered by element in the order of the structure's list, and are given only where an element's atoms differ by 0.05 e or more.", "A Bader charge is not an oxidation state: in a salt it's usually smaller, and in an alloy it also counts how the atoms share the space.", "Our own script averages the atoms' charges, and gives any maximum of the density on a bond between two like atoms of a non-metal or metalloid to those atoms.", "Electrons between the atoms, as in an electride, count as an atom's unless the density has a maximum there."], "values": {"mean_charges_e": {"La": 1.54, "Rh": -0.96, "Ag": -0.79, "Si": -0.28}, "charges_of_unlike_sites_e": {"Si1": -0.74, "Si2": 0.17}, "mean_basin_volumes_Å3": {"La": 21.8, "Rh": 19.6, "Ag": 23.3, "Si": 18.9}}, "structure": {"cell": {"a": 4.192, "b": 4.277, "c": 25.303}, "sites": [["La", "2a", 0, 0, 0], ["La", "4j", 0.5, 0, 0.3492], ["Rh", "4i", 0, 0, 0.2496], ["Ag", "4j", 0.5, 0, 0.0994], ["Si", "4i", 0, 0, 0.4528], ["Si", "4j", 0.5, 0, 0.2021]], "relaxed_in": "r²SCAN", "starting_structure": "a calculated one from the Open Quantum Materials Database"}, "ground_state": {"method": "r²SCAN", "program": "our DFT code", "energy_above_hull_meV_per_atom": 22, "magnetic_order": "none"}, "run_times": {"this_property": ["Our DFT code, r²SCAN single point with Bader charges (11 atoms, 400 k-points): 47 s on 4 vCPUs (AMD EPYC)."]}}